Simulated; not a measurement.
{"material": "amorphous SiO₂/largely crystalline HfO₂ with an oxide layer of 75% Nb and 25% Ba", "family": "dipole layers between amorphous silica and largely crystalline hafnia", "design": {"dopant": "Nb", "codopant": "Ba", "share": 25}, "added_cations_1e14_per_cm2": {"Ba": 1.81, "Nb": 5.44}, "method": "Learned potentials made this structure. NEP89 quenched the two films, and PET-MAD relaxed them, and then, with every mass set to 25 u, melted the middle of the stack at 5000 K, held it at 3200 K for 4.5 ps, cooled it to 1400 K in 9 ps and then to 100 K, and relaxed it. r²SCAN at 500 eV (PAW, Γ point, dipole correction) then relaxed it for up to 12 steps, towards 0.12 eV/Å. Atoms tagged 0 stayed where the potentials put them, and those tagged 2 moved as one body. The undoped stacks' and crystalline oxides' values were calculated beforehand in the DFT code, with the same PAW files. A threshold shift is the vacuum step of a blank, which is the same stack with a layer of HfO₂, less this stack's.", "check_against_measurements": "This method missed its check: for six elements, differences between mean shifts were 0.32 V off, where 0.25 was allowed and predicting no change gives 0.44. That supports a large change's direction, and not its size. The other quantities are unchecked. No measured shift was compared for Ba. No measured shift was compared for Nb.", "limits": "There is no silicon channel, gate metal or fixed charge, and the layer was put at the interface by hand. The potentials have no explicit long-range electrostatics. PET-MAD's energies favour large dipoles more than r²SCAN's do, so it probably exaggerates differences between layers. The slab's free faces can set its gap. The melt's height is fixed by an assumed volume for each oxide, which the added thickness mostly repeats.", "note": "This is one small glass. Its step scatters from glass to glass by 0.6 to 1.2 V, depending on the layer, so only the mean of many is a prediction. A state's shares are as the DFT code divides it among the atoms, and another division would give other shares.", "zero_of_the_shifts": "The blank only adds HfO₂ to HfO₂, which should shift nothing, yet its vacuum step lies 0.26 ± 0.05 V from that of the stack with no layer, for an unknown cause. So the zero of these shifts is unsure by about that much, and those from the blank were mostly more negative than the measured ones.", "threshold_shift_of_all_cells_V": {"mean": -0.672, "standard_error": 0.066, "cells": 127, "mean_from_the_stack_with_no_layer": -0.406}, "r2SCAN": {"vacuum_step_hafnia_less_silica_eV": -0.697, "slab_gap_eV": 3.119, "highest_filled_state_shares": {"O": 0.96, "Si": 0.0, "Hf": 0.04, "Ba": 0.0, "Nb": 0.0}, "lowest_empty_state_shares": {"O": 0.31, "Si": 0.01, "Hf": 0.01, "Ba": 0.0, "Nb": 0.66}, "threshold_shift_V": -0.921, "largest_force_left_eV_per_angstrom": 0.263, "dopants": {"Ba": {"effective_coordination_number": 7.14, "oxygen_bond_angstrom": 2.746, "share_of_its_oxygens_on_Si": 0.2, "share_of_its_oxygens_on_Hf": 0.8}, "Nb": {"effective_coordination_number": 4.68, "oxygen_bond_angstrom": 1.916, "share_of_its_oxygens_on_Si": 0.23, "share_of_its_oxygens_on_Hf": 0.62}}, "Si_O_Si_bridges": 45, "oxygens_on_one_Si": 6, "O_O_bonds": 0}, "structure_from_the_learned_potentials": {"cell_angstrom": [10.5, 10.5, 30.0], "elements": "O O O O Si O Si O O O O O Si O O Si Si Si O Si Si O O O Si O Si O O Si O O O Si O O O O O Si Si O O Si O O O O O Si Si O O O O O O Si Si O Si O O O Si Si O O Si O O Si O O Hf Hf O O O O O O O O O Hf Hf O Hf O Hf Hf Hf Hf O O Hf O Hf O O O O O O O O Hf Hf O Hf Hf Hf O O O Hf O O O O O O Hf O Hf O O O O O O Hf Hf O O O Hf O O O O Hf Hf O O O O Ba O O O O O O O Nb Nb O O O O O Nb Nb Nb Ba O Nb", "tags": "1011000011011110101110010000111011011111000100010111010000001110010100101121121211222112121112222122121112122222112222212112111112122121111222121111111111111111111111111", "positions_angstrom": [[4.129, 8.076, 10.506], [8.443, 6.073, 8.02], [9.371, 6.328, 13.089], [5.225, 10.023, 11.995], [9.724, 2.888, 8.502], [2.887, 0.908, 8.206], [4.263, 3.494, 7.174], [10.034, 6.24, 6.01], [0.764, 9.317, 10.318], [2.421, 3.012, 18.592], [4.219, 4.968, 6.507], [10.25, 6.592, 10.472], [3.602, 1.752, 9.406], [5.785, 6.207, 9.701], [3.676, 5.475, 13.487], [7.697, 0.242, 6.031], [2.962, 2.185, 12.304], [8.454, 5.959, 6.387], [3.411, 1.154, 13.476], [4.316, 4.806, 12.163], [6.605, 6.15, 11.082], [3.634, 6.554, 8.369], [2.22, 6.694, 6.204], [1.675, 3.011, 12.85], [1.938, 1.7, 7.12], [7.77, 4.581, 5.797], [6.352, 8.117, 6.291], [4.83, 7.526, 6.146], [8.033, 5.586, 10.629], [5.985, 0.393, 10.848], [9.241, 2.426, 12.434], [3.028, 2.708, 6.418], [8.908, 8.734, 9.127], [9.201, 5.722, 9.478], [8.655, 2.882, 7.314], [9.117, 2.043, 9.748], [6.312, 7.555, 11.899], [5.952, 5.046, 12.113], [2.716, 1.742, 10.76], [8.639, 1.542, 11.206], [7.491, 9.409, 8.674], [9.236, 10.458, 5.588], [0.541, 7.594, 8.105], [0.069, 9.899, 11.694], [6.641, 9.567, 5.559], [3.904, 3.24, 8.766], [10.012, 4.357, 9.136], [6.765, 9.768, 10.027], [6.643, 8.289, 7.874], [4.221, 6.605, 9.826], [10.496, 6.934, 12.064], [0.881, 0.514, 12.469], [7.672, 0.173, 7.665], [3.852, 8.025, 13.086], [0.144, 10.117, 7.872], [0.609, 8.67, 5.704], [5.844, 3.1, 7.003], [0.024, 8.908, 8.953], [0.727, 7.261, 6.505], [7.322, 1.73, 5.479], [2.792, 6.858, 13.552], [4.223, 3.218, 12.215], [3.617, 5.502, 10.867], [1.306, 0.767, 5.947], [0.179, 10.134, 6.242], [4.891, 8.439, 11.911], [0.671, 2.4, 7.92], [1.534, 6.67, 12.509], [3.73, 6.478, 6.771], [7.495, 7.1, 5.745], [5.008, 1.097, 9.799], [7.357, 3.101, 6.385], [7.663, 3.325, 18.636], [10.284, 1.784, 20.868], [7.398, 7.041, 24.093], [1.135, 3.664, 20.364], [2.365, 0.155, 18.932], [8.545, 1.791, 24.521], [6.423, 4.363, 16.712], [8.872, 3.542, 22.708], [5.082, 5.265, 20.872], [10.184, 8.684, 20.815], [3.295, 5.287, 24.518], [0.898, 3.538, 22.515], [0.859, 8.79, 24.473], [0.967, 10.446, 20.429], [7.822, 5.258, 17.865], [8.547, 8.789, 24.521], [6.338, 3.616, 20.436], [6.146, 3.543, 22.508], [6.331, 2.337, 17.312], [3.713, 8.887, 19.13], [0.966, 6.898, 20.394], [7.398, 3.541, 24.094], [3.301, 8.794, 24.517], [6.105, 8.792, 24.462], [4.737, 8.793, 22.988], [10.277, 7.738, 15.664], [9.989, 8.791, 22.999], [3.3, 1.791, 24.517], [4.953, 8.884, 20.842], [3.617, 3.541, 22.7], [10.362, 3.378, 18.833], [4.8, 0.146, 18.901], [2.598, 7.731, 17.716], [3.621, 7.042, 22.708], [4.913, 1.749, 20.907], [4.737, 1.793, 22.987], [7.401, 0.04, 24.094], [0.856, 1.792, 24.476], [9.988, 1.792, 23.0], [2.15, 3.54, 24.098], [9.004, 8.647, 18.924], [5.088, 3.014, 18.866], [8.87, 7.044, 22.703], [6.1, 5.292, 24.465], [2.15, 7.041, 24.098], [6.147, 7.04, 22.506], [0.9, 7.044, 22.514], [7.38, 5.313, 19.975], [3.62, 0.044, 22.701], [3.026, 10.13, 16.062], [9.502, 1.758, 17.06], [2.155, 0.041, 24.099], [7.21, 1.542, 15.62], [6.284, 7.068, 20.271], [9.988, 3.391, 14.784], [7.246, 0.817, 18.442], [9.972, 0.002, 19.087], [0.853, 5.295, 24.466], [8.119, 9.454, 14.462], [8.543, 5.294, 24.517], [4.734, 5.291, 22.99], [6.328, 0.164, 20.324], [6.104, 1.794, 24.461], [2.175, 5.377, 19.972], [10.308, 5.271, 20.91], [0.232, 3.425, 16.799], [7.667, 7.185, 18.44], [8.873, 0.041, 22.708], [0.899, 0.04, 22.518], [6.148, 0.04, 22.508], [8.991, 1.816, 19.226], [9.984, 5.294, 22.993], [4.954, 7.3, 18.84], [0.086, 7.314, 18.501], [8.718, 9.453, 17.08], [9.354, 4.88, 16.773], [7.638, 4.228, 14.243], [1.468, 5.195, 16.854], [10.132, 0.606, 14.735], [4.518, 2.107, 16.387], [7.461, 8.95, 20.249], [10.222, 8.514, 12.51], [1.595, 2.25, 15.588], [7.612, 6.693, 15.211], [0.218, 2.094, 13.687], [3.195, 1.217, 15.407], [2.294, 1.835, 20.84], [2.287, 7.09, 15.05], [2.205, 8.6, 20.416], [9.118, 0.013, 11.333], [7.018, 1.518, 11.399], [8.835, 7.736, 14.484], [8.656, 0.348, 15.891], [3.501, 1.704, 19.412], [3.905, 5.132, 17.884], [7.526, 1.832, 20.733], [1.237, 7.013, 16.724]]}, "structure_after_r2SCAN": {"cell_angstrom": [10.5, 10.5, 30.0], "elements": "O O O O Si O Si O O O O O Si O O Si Si Si O Si Si O O O Si O Si O O Si O O O Si O O O O O Si Si O O Si O O O O O Si Si O O O O O O Si Si O Si O O O Si Si O O Si O O Si O O Hf Hf O O O O O O O O O Hf Hf O Hf O Hf Hf Hf Hf O O Hf O Hf O O O O O O O O Hf Hf O Hf Hf Hf O O O Hf O O O O O O Hf O Hf O O O O O O Hf Hf O O O Hf O O O O Hf Hf O O O O Ba O O O O O O O Nb Nb O O O O O Nb Nb Nb Ba O Nb", "tags": "1011000011011110101110010000111011011111000100010111010000001110010100101121121211222112121112222122121112122222112222212112111112122121111222121111111111111111111111111", "positions_angstrom": [[4.148, 8.075, 10.457], [8.443, 6.073, 8.02], [9.17, 6.4, 13.165], [5.236, 9.94, 12.02], [9.724, 2.888, 8.502], [2.887, 0.908, 8.206], [4.263, 3.494, 7.174], [10.034, 6.24, 6.01], [0.805, 9.306, 10.29], [2.238, 2.738, 18.174], [4.219, 4.968, 6.507], [10.159, 6.585, 10.544], [3.585, 1.751, 9.405], [5.787, 6.17, 9.666], [3.634, 5.314, 13.401], [7.697, 0.242, 6.031], [2.914, 2.105, 12.23], [8.454, 5.959, 6.387], [3.449, 1.043, 13.333], [4.292, 4.701, 12.069], [6.586, 6.078, 11.057], [3.634, 6.554, 8.369], [2.22, 6.694, 6.204], [1.663, 2.93, 12.829], [1.938, 1.7, 7.12], [7.77, 4.581, 5.797], [6.352, 8.117, 6.291], [4.83, 7.526, 6.146], [7.998, 5.48, 10.609], [5.962, 0.344, 10.881], [9.256, 2.454, 12.307], [3.028, 2.708, 6.418], [8.908, 8.737, 9.125], [9.184, 5.706, 9.496], [8.655, 2.882, 7.314], [9.074, 2.01, 9.69], [6.27, 7.461, 11.89], [5.922, 4.942, 12.039], [2.603, 1.715, 10.684], [8.634, 1.502, 11.153], [7.491, 9.409, 8.674], [9.236, 10.458, 5.588], [0.541, 7.594, 8.105], [0.111, 9.848, 11.681], [6.641, 9.567, 5.559], [3.904, 3.24, 8.766], [10.012, 4.357, 9.136], [6.746, 9.756, 10.017], [6.643, 8.289, 7.874], [4.234, 6.596, 9.808], [10.371, 6.917, 12.166], [0.96, 0.428, 12.485], [7.672, 0.173, 7.665], [3.789, 7.886, 13.001], [0.144, 10.117, 7.872], [0.609, 8.67, 5.704], [5.844, 3.1, 7.003], [0.024, 8.908, 8.953], [0.727, 7.261, 6.505], [7.322, 1.73, 5.479], [2.758, 6.7, 13.489], [4.19, 3.116, 12.061], [3.606, 5.488, 10.823], [1.306, 0.767, 5.947], [0.179, 10.134, 6.242], [4.87, 8.367, 11.896], [0.671, 2.4, 7.92], [1.402, 6.524, 12.584], [3.73, 6.478, 6.771], [7.495, 7.1, 5.745], [4.963, 1.083, 9.873], [7.357, 3.101, 6.385], [7.502, 3.047, 18.28], [10.159, 1.471, 20.553], [7.304, 6.763, 23.764], [1.037, 3.414, 20.077], [2.29, -0.134, 18.575], [8.451, 1.514, 24.192], [6.247, 4.041, 16.335], [8.778, 3.265, 22.379], [4.986, 4.994, 20.537], [10.094, 8.425, 20.481], [3.201, 5.01, 24.19], [0.804, 3.261, 22.187], [0.765, 8.513, 24.145], [0.877, 10.192, 20.093], [7.658, 5.035, 17.491], [8.453, 8.512, 24.193], [6.206, 3.355, 20.097], [6.052, 3.266, 22.18], [6.159, 2.082, 16.982], [3.642, 8.623, 18.873], [0.911, 6.645, 20.084], [7.304, 3.263, 23.766], [3.207, 8.517, 24.189], [6.011, 8.515, 24.134], [4.643, 8.516, 22.659], [10.396, 7.549, 15.4], [9.895, 8.514, 22.67], [3.206, 1.514, 24.188], [4.88, 8.609, 20.544], [3.523, 3.263, 22.372], [10.228, 3.104, 18.608], [4.747, -0.13, 18.59], [2.504, 7.424, 17.624], [3.527, 6.764, 22.379], [4.773, 1.479, 20.56], [4.643, 1.515, 22.659], [7.307, -0.238, 23.766], [0.762, 1.515, 24.147], [9.894, 1.514, 22.671], [2.056, 3.262, 23.769], [8.934, 8.394, 18.613], [4.936, 2.786, 18.55], [8.776, 6.767, 22.374], [6.006, 5.014, 24.136], [2.056, 6.763, 23.77], [6.053, 6.762, 22.178], [0.806, 6.766, 22.186], [7.265, 5.02, 19.624], [3.526, -0.234, 22.372], [2.774, 9.644, 15.618], [9.423, 1.531, 16.762], [2.061, -0.237, 23.771], [7.012, 1.364, 15.278], [6.24, 6.808, 19.957], [10.063, 3.365, 14.652], [7.26, 0.484, 17.869], [9.901, -0.258, 18.708], [0.759, 5.018, 24.138], [7.76, 9.204, 14.344], [8.449, 5.016, 24.189], [4.64, 5.013, 22.661], [6.213, -0.131, 20.036], [6.01, 1.516, 24.133], [2.103, 5.094, 19.679], [10.235, 5.023, 20.587], [0.272, 3.198, 16.65], [7.615, 6.927, 18.253], [8.779, -0.237, 22.38], [0.805, -0.238, 22.19], [6.054, -0.237, 22.18], [8.884, 1.553, 18.882], [9.89, 5.017, 22.665], [4.927, 7.068, 18.526], [-0.016, 7.048, 18.221], [8.687, 8.945, 16.609], [9.294, 4.581, 16.668], [7.664, 4.064, 14.027], [1.415, 4.923, 16.587], [9.684, 0.512, 14.422], [4.255, 1.536, 16.397], [7.39, 8.735, 19.938], [10.275, 8.506, 12.503], [1.411, 1.806, 15.384], [7.542, 6.401, 15.535], [0.168, 1.984, 13.602], [3.028, 0.792, 15.197], [2.19, 1.572, 20.445], [2.421, 6.869, 15.034], [2.127, 8.372, 20.167], [9.182, 0.003, 11.296], [7.023, 1.454, 11.413], [8.609, 7.634, 14.762], [8.415, 0.182, 15.76], [3.398, 1.448, 19.0], [3.837, 4.944, 17.587], [7.383, 1.518, 20.315], [1.186, 6.763, 16.522]]}, "run_times": ["melt and quench of 2 cells with the learned potential PET-MAD, 64 runs (169 atoms): 2,236 to 5,344 s each on 4 vCPUs (AMD EPYC, Intel Xeon).", "r²SCAN relaxation, 127 runs (169 atoms): 127 to 1,087 s each on 16 vCPUs (AMD EPYC, Intel Xeon).", "HSE06 single point, 4 runs (169 atoms): 777 to 958 s each on 16 vCPUs (Intel Xeon)."]}